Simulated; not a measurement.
{"formula": "ScVP", "space_group": "Pnma", "property": "orbital make-up of the electronic states", "method": {"name": "r²SCAN, with Löwdin's projections of the states", "program": "our DFT code", "known_error": "In our tests on 61 crystals, our DFT code and VASP agreed within 0.05 eV on a centre and 1 point on a share nine times in ten, but another choice of orbitals often changes a share by 10 to 60% of itself, and typically moves a centre by 0.1 eV, or by 0.3 for an early metal's d and 0.7 for a metal's p."}, "notes": ["Our DFT code projects the states on free atoms' orbitals, made orthogonal by Löwdin's method, and our own script averages over energy, so counts and shares are approximate.", "A shell's centre is the mean energy of the middle 80% of its filled states, over all its element's atoms, and its marks are the means around their 10% and 90% points. Its count includes its share of the bonds, so a formally empty shell has one too.", "Energies are from the Fermi level, and states are counted down to −17 eV. A shell may have gaps between its marks, so its centre is a mean and needn't be a level. Weight in a distant band can pull a mark far out, and the centre too.", "Densities of states are of both spins, and are converged to about 5%, except beside narrow peaks and in dips. Those at the Fermi level are averaged over about 0.1 eV, so beside a steep edge they take in its tail.", "The rest of the states lies in shells that aren't named, such as most elements' outer s, or in no orbital, as between the atoms. Most metals' empty p shells aren't projected on, so their neighbours' counts and shares take in part of that weight.", "The d shell of Sc is wide enough to take in part of the neighbours' states, so its weight in the filled states and at the Fermi level can be too high."], "caution": "The crystal's structure or ground state is in some doubt; see the notes after the results.", "structure": {"cell": {"a": 6.616, "b": 3.512, "c": 7.844}, "sites": [["Sc", "4c", 0.0443, 0.25, 0.1647], ["V", "4c", 0.1233, 0.25, 0.5525], ["P", "4c", 0.2594, 0.25, 0.8607]], "relaxed_in": "r²SCAN", "starting_structure": "a calculated one from the Open Quantum Materials Database"}, "values": {"filled_shells": {"Sc 3d": {"electrons_per_atom": 2.1, "centre_eV": -2.04, "lower_mark_eV": -6.8, "upper_mark_eV": -0.3}, "V 3d": {"electrons_per_atom": 4.1, "centre_eV": -1.52, "lower_mark_eV": -4.4, "upper_mark_eV": -0.4}, "P 3p": {"electrons_per_atom": 3.9, "centre_eV": -4.1, "lower_mark_eV": -5.5, "upper_mark_eV": -2.6}}, "states_at_the_fermi_level_per_eV_per_atom": 0.51, "mean_states_per_eV_per_atom_in_ranges_from_the_fermi_level": {"−1.5 to 0 eV": 1.05, "−0.3 to 0 eV": 0.58, "0 to 0.3 eV": 0.42, "0 to 1.5 eV": 0.61}, "shares_at_the_fermi_level_percent": {"V 3d": 53, "Sc 3d": 36, "P 3p": 3, "the rest": 8}, "states_at_the_fermi_level_per_eV_per_atom_of_its_element": {"Sc 3d": 0.55, "V 3d": 0.81, "P 3p": 0.048}}, "ground_state": {"method": "r²SCAN", "program": "our DFT code", "energy_above_hull_meV_per_atom": 8, "magnetic_order": "antiferromagnetic", "kind_of_order_is_decided_in_this_method": false}, "notes_on_the_results": {"notes": ["Within 1.5 eV of the Fermi level the density of states, per eV and atom and averaged over about 0.1 eV, is highest (1.63) at −0.95 eV. It stays above half of that from −1.53 to −0.43 eV, which reaches beyond those 1.5 eV. Within 1.5 eV of the Fermi level it is lowest (0.35) at +0.30 eV.", "The remaining notes are on the crystal's structure and ground state.", "The crystal lies 8 meV per atom above another structure of this formula, one from Alexandria in space group P4/nmm.", "The magnetic order is undecided, since the lowest states are too close to rank with confidence. Only some starts reach its moments, and DFT often gives such a metal moments that the real one lacks, so this one's may not be real."]}, "run_times": {"this_property": ["Our DFT code, r²SCAN single point with density of states (12 atoms, 300 k-points, 1,710-point k-mesh for the density of states, spin-polarised): 92 s on 16 vCPUs (AMD EPYC)."]}}